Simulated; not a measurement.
{"formula": "MnTeS", "space_group": "P2/m", "property": "relaxed structure and formation energy", "method": {"name": "r²SCAN+rVV10", "program": "dft", "known_error": "On layered crystals in our tests, it missed measured formation enthalpies by 0.08 eV per atom and volumes by 1.9% on average. Its competing phases and elements may have used any of our builds. Put on one zero, their energies agreed within 0.13 meV per atom in nine of ten, but about one magnetic run in fifty ended in another state."}, "notes": ["The values with spin–orbit coupling rest on a further run, with no atom moved and the spins started along c. All the others leave it out.", "The hull is built from a list of measured and predicted phases of these elements, in the same method. Most of those were relaxed by a learned potential and then loosely by DFT, which in a few left the potential's cell as it was.", "In our tests the cohesive energies of 22 transition metals missed by 0.4 eV per atom on average, and a compound carries its elements' errors in proportion.", "The states at the Fermi level are averaged over about 0.1 eV.", "A label such as Mn1 counts that element's sites, in the structure's order.", "Without a U, r²SCAN+rVV10 can turn an insulating sulfide or selenide with moments into a metal, as r²SCAN did GaV₄S₈ in our tests, though most such metals had no gap in HSE06 either.", "r²SCAN+rVV10 can give a metal moments that are too large, or that the real one lacks, and can choose the wrong order.", "r²SCAN's large moments on Mn made several metals' volumes over 5% too large in our tests."], "structure": {"cell": {"a": 6.058, "b": 3.436, "c": 6.359, "beta": 92.54}, "sites": [["Mn", "1a", 0, 0, 0], ["Mn", "1f", 0, 0.5, 0.5], ["Te", "2m", 0.2994, 0, 0.6789], ["S", "2n", 0.1898, 0.5, 0.1835]], "relaxed_in": "r²SCAN+rVV10", "before_relaxation": {"source": "a calculated one from the Alexandria database", "space_group": "C2/m", "cell": {"a": 13.612, "b": 3.388, "c": 6.191, "beta": 92.86}, "sites": [["Mn", "2a", 0, 0, 0], ["Mn", "2d", 0, 0.5, 0.5], ["Te", "4i", 0.1311, 0, 0.343], ["S", "4i", 0.4128, 0, 0.166]]}}, "values": {"formation_energy_eV_per_atom": -0.596, "energy_above_hull_meV_per_atom": 139, "cohesive_energy_eV_per_atom": 3.61, "band_gap_eV": 0.0, "states_at_fermi_level_per_eV_per_atom": 0.3, "unenhanced_sommerfeld_coefficient_mJ_per_K2_per_mol_of_atoms": 0.71, "density_g_per_cm3": 5.39, "volume_Å3_per_atom": 22.04, "magnetic_order": "ferromagnetic", "kind_of_order_is_decided_in_this_method": true, "net_moment_μB_per_formula_unit": 3.16, "formation_energy_with_spin_orbit_eV_per_atom": -0.597, "band_gap_with_spin_orbit_eV": 0.0, "states_at_fermi_level_with_spin_orbit_per_eV_per_atom": 0.31, "dimensions_of_bonding": 2, "is_polar": false, "nearest_neighbours_Å": {"Mn–S": 2.35, "Mn–Te": 2.71}, "neighbours": {"Mn1": "4 S at 2.35 Å and 2 Te at 2.79 Å [MnS₄Te₂ octahedron, angles 86 to 94°]", "Mn2": "2 S at 2.36 Å (180° apart) and 4 Te at 2.71 Å [MnS₂Te₄ octahedron, angles 79 to 101°]", "Te": "3 Mn (2 at 2.71 and 1 at 2.79 Å)", "S": "3 Mn (2 at 2.35 and 1 at 2.36 Å)"}, "shortest_distances_of_other_pairs_Å": {"Mn–Mn": 3.44}, "lowest_mixture_of_other_formulas": [{"formula": "MnS", "space_group": "F-43m", "share_of_atoms": 0.667, "formation_energy_eV_per_atom": -1.103, "structure_is_from": "the Materials Project"}, {"formula": "Te", "share_of_atoms": 0.333}], "energy_above_that_mixture_meV_per_atom": 139}, "notes_on_the_results": {"notes": ["DFT reaches this structure both by itself and after a learned potential has taken the relaxation's first steps. No distortion of lower symmetry was looked for, except any that an order of spins or orbitals brings, so the crystal may be unstable against one.", "The crystal's relaxation began in space group C2/m with 6 atoms in the primitive cell, and didn't keep that symmetry.", "Through its 2 Te and 4 S, Mn1 shares edges with 6 Mn. Through its 4 Te and 2 S, Mn2 shares edges with 6 Mn.", "The strongest bonds, judged by their lengths, form layers, and the shortest contact between those is Te–Te at 3.40 Å.", "The formation energy is relative to antiferromagnetic δ-Mn (lower in r²SCAN+rVV10 than its usual form), trigonal Te and orthorhombic S₈.", "Another structure of this formula, one built by analogy with a form of ReTeS, in space group F-43m, lies 24 meV per atom below the crystal. That structure has a formation energy of −0.620 eV per atom and 22.4 Å³ per atom, and is listed with 12 atoms in its primitive cell. On its own mesh of k-points, that structure's gap is 0.1 eV in r²SCAN+rVV10 (a full calculation may find another magnetic order, and a gap that differs by about 1 eV).", "The MnS in the mixture lies 13 meV per atom below its usual form, which is in space group Fm-3m (COD 9008675)."]}, "run_times": {"relaxation_and_ground_state": ["The learned potential PET-OMat, first guess at the structure, which DFT may not use (6 atoms): 10 s on 4 vCPUs (AMD EPYC).", "r²SCAN+rVV10 single point, 2 runs (6 atoms, spin-polarised): 7 s (80 k-points) and 9 s (60 k-points) on 4 vCPUs (AMD EPYC).", "r²SCAN+rVV10 single point, 25 runs (spin-polarised): from 5 s (6 atoms, 360 k-points, light settings) to 47 s (12 atoms, 192 k-points, light settings) on 16 vCPUs, summing to 6.5 min.", "r²SCAN+rVV10 relaxation, 22 runs (spin-polarised): from 6 s (6 atoms, 128 k-points, 2 steps) to 2.3 min (24 atoms, 80 k-points, 16 steps) on 16 vCPUs, summing to 14 min.", "r²SCAN+rVV10 single point with band energies (6 atoms, 640 k-points, bands at 818 k-points, spin-polarised): 29 s on 16 vCPUs (AMD EPYC).", "r²SCAN+rVV10 single point with density of states (6 atoms, 144 k-points, 1,152-point k-mesh for the density of states, spin-polarised): 11 s on 16 vCPUs (AMD EPYC).", "r²SCAN+rVV10+SOC single point with density of states (6 atoms, 144 k-points, 1,152-point k-mesh for the density of states): 42 s on 16 vCPUs (AMD EPYC).", "Together these used 5.7 vCPU-hours."]}}